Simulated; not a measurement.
{"series": "the step X–H → bare X + H in a nearby bond, in a cell of charge +1 (X is the site's own atom), at the dangling bonds in a stack of SiO₂ on Si(001)", "what_changes": "the site", "about": "These values are gathered from the members' own records, and the series may have further members that aren't given here. A pair of members is compared in the methods that have both. The methods disagree on it if two put it in opposite orders, each by more than any stated margin, and it's otherwise too close to tell if one is within that margin. Signs are counted likewise. A percentage is null where the mean size is within the margin. Agreement between methods doesn't show that they're right.", "quantities": [{"quantity": "the reverse barrier, in eV", "methods_and_checks": ["Plane-wave PAW DFT, with waves that fade out about a cutoff of 510 eV and end at 561, the one k-point (¼, ¼, ¼) and 0.01 eV of Gaussian smearing. A learned potential proposed each route, and r²SCAN and HSE06 each relaxed its ends and its elastic band, unless a member's note says otherwise. The other hybrids are single points on HSE06's path, and the other functionals on r²SCAN's. Each member has its own lowest route, so the partner atoms can differ, as well as what the series changes. A route has a start and an end. Each is this route's own local minimum, with the reactants or the products side by side, and their lowest form can lie well under it. Against 10 measured activation energies of H₂'s reaction with dangling bonds and of the H's loss, with zero-point terms, HSE06 was 0.35 eV off on average (16% of their size). That missed our marks, but beat predicting no change between like cases. The others' mean misses were: HISS 0.36 eV (17%), r²SCAN 0.39 eV (18%). At the Si and Ge of a channel, its barriers counted from H₂ in the gas were on average 0.33 eV too low (21%), and its energies to free an H atom 0.48 eV too high (18%). Some of the measured barriers count from H₂ dissolved in the oxide, which could move that first error by 0.1 eV (6%) either way. Those are all in Si, SiGe, SiC or SiO₂, and no other material's, passivant's or step's energy was checked. For SiO₂ on Si(001), the HSE06 barrier for holes from Si into amorphous SiO₂, as a mean over its interfaces, is 0.74 eV (17%) under the median of 4 laboratories' measurements. For SiO₂ on Si(001), the HSE06 barrier for electrons from the valence edge of Si into amorphous SiO₂, as a mean over its interfaces, is 0.49 eV (12%) under the median of 2 laboratories' measurements."], "members": [{"member": "a dangling bond on Si, backed by three Si (a model of the Pb1 centre), at H136, 0.6 Å into the Si from interface 2, Si(001) under SiO₂", "HSE06": 0.68, "HISS": 0.82, "r²SCAN": 0.64}, {"member": "a dangling bond on Si, backed by three Si, at H137, 0.7 Å into the Si from interface 2, Si(001) under SiO₂", "note": "In r²SCAN another route's end, with the products placed otherwise, lies 0.19 eV under this one's, so the barrier from there is that much higher.", "HSE06": 0.36, "HISS": 0.47, "r²SCAN": 0.31}, {"member": "a dangling bond on Si, backed by two Si and one O, at H133, 1.2 Å into the Si from interface 1, Si(001) under SiO₂", "HSE06": 0.47, "HISS": 0.59, "r²SCAN": 0.44}], "agreement": {"margin": 0.05, "all methods": {"on_each_member's_sign": {"agree": 3, "disagree": 0}, "on_each_pair's_order": {"agree": 3, "disagree": 0}}, "HISS against HSE06": {"on_each_member's_sign": {"agree": 3, "disagree": 0}, "on_each_pair's_order": {"agree": 3, "disagree": 0}, "mean_difference": 0.123, "mean_absolute_difference_as_percent_of_the_mean_size": 24.5, "mean_absolute_difference_in_changes_between_members_as_percent_of_their_mean_size": 9.4}, "r²SCAN against HSE06": {"on_each_member's_sign": {"agree": 3, "disagree": 0}, "on_each_pair's_order": {"agree": 3, "disagree": 0}, "mean_difference": -0.04, "mean_absolute_difference_as_percent_of_the_mean_size": 7.9, "mean_absolute_difference_in_changes_between_members_as_percent_of_their_mean_size": 6.3}}}, {"quantity": "the top's height over the separated reactants, with the site neutral, any molecule in the gas and any carrier at the band edge of Si, in eV", "methods_and_checks": ["Plane-wave PAW DFT, with waves that fade out about a cutoff of 510 eV and end at 561, the one k-point (¼, ¼, ¼) and 0.01 eV of Gaussian smearing. A learned potential proposed each route, and r²SCAN and HSE06 each relaxed its ends and its elastic band, unless a member's note says otherwise. The other hybrids are single points on HSE06's path, and the other functionals on r²SCAN's. Each member has its own lowest route, so the partner atoms can differ, as well as what the series changes. A route has a start and an end. Each is this route's own local minimum, with the reactants or the products side by side, and their lowest form can lie well under it. Against 10 measured activation energies of H₂'s reaction with dangling bonds and of the H's loss, with zero-point terms, HSE06 was 0.35 eV off on average (16% of their size). That missed our marks, but beat predicting no change between like cases. The others' mean misses were: HISS 0.36 eV (17%), r²SCAN 0.39 eV (18%). At the Si and Ge of a channel, its barriers counted from H₂ in the gas were on average 0.33 eV too low (21%), and its energies to free an H atom 0.48 eV too high (18%). Some of the measured barriers count from H₂ dissolved in the oxide, which could move that first error by 0.1 eV (6%) either way. Those are all in Si, SiGe, SiC or SiO₂, and no other material's, passivant's or step's energy was checked. For SiO₂ on Si(001), the HSE06 barrier for holes from Si into amorphous SiO₂, as a mean over its interfaces, is 0.74 eV (17%) under the median of 4 laboratories' measurements. For SiO₂ on Si(001), the HSE06 barrier for electrons from the valence edge of Si into amorphous SiO₂, as a mean over its interfaces, is 0.49 eV (12%) under the median of 2 laboratories' measurements."], "members": [{"member": "a dangling bond on Si, backed by three Si (a model of the Pb1 centre), at H136, 0.6 Å into the Si from interface 2, Si(001) under SiO₂", "HSE06": 2.41, "HISS": 2.42, "r²SCAN": 2.51}, {"member": "a dangling bond on Si, backed by three Si, at H137, 0.7 Å into the Si from interface 2, Si(001) under SiO₂", "note": "In r²SCAN another route's end, with the products placed otherwise, lies 0.19 eV under this one's, so the barrier from there is that much higher.", "HSE06": 2.18, "HISS": 2.2, "r²SCAN": 2.29}, {"member": "a dangling bond on Si, backed by two Si and one O, at H133, 1.2 Å into the Si from interface 1, Si(001) under SiO₂", "HSE06": 2.53, "HISS": 2.54, "r²SCAN": 2.64}], "agreement": {"margin": 0.05, "all methods": {"on_each_member's_sign": {"agree": 3, "disagree": 0}, "on_each_pair's_order": {"agree": 3, "disagree": 0}}, "HISS against HSE06": {"on_each_member's_sign": {"agree": 3, "disagree": 0}, "on_each_pair's_order": {"agree": 3, "disagree": 0}, "mean_difference": 0.0133, "mean_absolute_difference_as_percent_of_the_mean_size": 0.6, "mean_absolute_difference_in_changes_between_members_as_percent_of_their_mean_size": 2.9}, "r²SCAN against HSE06": {"on_each_member's_sign": {"agree": 3, "disagree": 0}, "on_each_pair's_order": {"agree": 3, "disagree": 0}, "mean_difference": 0.107, "mean_absolute_difference_as_percent_of_the_mean_size": 4.5, "mean_absolute_difference_in_changes_between_members_as_percent_of_their_mean_size": 2.9}}}]}